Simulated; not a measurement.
{"formula": "GaNbO4", "space_group": "C2/m", "property": "Seebeck coefficient against doping and temperature", "of": {"carriers": "holes"}, "method": {"name": "Boltzmann equation at a constant relaxation time, on r²SCAN's bands with spin–orbit coupling", "program": "The DFT code and BoltzTraP2 26.3.1", "known_error": "In our only tests with gaps over 1 eV in r²SCAN, on three oxides and TiCoSb, whose gaps reach 2.2 eV, it fell short of all 14 measured coefficients, typically by a third."}, "notes": ["BoltzTraP2 interpolated the bands from 444 k-points that symmetry leaves distinct, and misses further points near the edges by about 2 meV.", "Each mass is that of one parabolic band with as many holes and the same conductivity or Seebeck coefficient.", "The values without an axis are for grains of all orientations side by side. In so low a symmetry the axes are the conductivity's principal ones, which are found anew at each doping and temperature.", "While one sign of carrier conducts, the coefficient depends on how the relaxation time changes with energy, and not on its length. The second set of values has scattering in proportion to the density of states, which in doped crystals missed measurements by more, nearly always falling short, and sometimes had the wrong sign.", "Doping only moves the Fermi level in the static crystal's bands, which is crude at 10²¹ per cm³. Phonon drag and polarons are left out, and whether the crystal can be so doped or so heated isn't calculated.", "The remaining notes are on the crystal's structure and ground state.", "In a wide-gap oxide of Ti, V, Nb, Ta, Mo or W, the gap in r²SCAN is typically 0 to 15% below the measured edge of absorption, by our tests."], "caution": "Some of these results are doubtful; see the notes after them.", "structure": {"cell": {"a": 12.491, "b": 3.795, "c": 6.622, "beta": 107.9}, "sites": [["Ga", "4i", 0.1976, 0, 0.316], ["Nb", "4i", 0.1035, 0, 0.7323], ["O", "4i", 0.0543, 0, 0.3649], ["O", "4i", 0.1379, 0, 0.0162], ["O", "4i", 0.259, 0, 0.6454], ["O", "4i", 0.3622, 0, 0.2979]], "relaxed_in": "r²SCAN", "starting_structure": "a calculated one from the Materials Project"}, "values": {"net_doping_per_cm3": [1e+18, 1e+19, 1e+20, 1e+21], "seebeck_coefficient_microvolt_per_K": {"300 K": [750, 552, 353, 158], "600 K": [812, 614, 415, 218], "900 K": [849, 651, 452, 255]}, "seebeck_coefficient_with_scattering_by_density_of_states_microvolt_per_K": {"300 K": [739, 540, 342, 147], "600 K": [793, 595, 396, 198], "900 K": [823, 625, 426, 228]}, "seebeck_coefficient_by_axis_microvolt_per_K": {"best conducting": {"300 K": [751, 552, 354, 156], "600 K": [806, 608, 409, 211], "900 K": [839, 640, 442, 244]}, "second": {"300 K": [714, 516, 318, 160], "600 K": [871, 673, 475, 276], "900 K": [904, 706, 507, 308]}, "third": {"300 K": [792, 594, 396, 179], "600 K": [807, 609, 412, 224], "900 K": [879, 681, 483, 292]}}, "conductivity_over_relaxation_time_1e18_per_ohm_m_s": {"300 K": [0.0085, 0.085, 0.84, 8.1], "600 K": [0.0075, 0.075, 0.75, 7.3], "900 K": [0.0066, 0.066, 0.66, 6.4]}, "conductivity_over_relaxation_time_by_axis_1e18_per_ohm_m_s": {"best conducting": {"300 K": [0.022, 0.22, 2.2, 21], "600 K": [0.019, 0.19, 1.9, 18], "900 K": [0.016, 0.16, 1.6, 16]}, "second": {"300 K": [0.002, 0.02, 0.19, 1.6], "600 K": [0.002, 0.02, 0.2, 2.1], "900 K": [0.0023, 0.023, 0.23, 2.4]}, "third": {"300 K": [0.0014, 0.014, 0.14, 1.4], "600 K": [0.0014, 0.014, 0.14, 1.3], "900 K": [0.0013, 0.013, 0.13, 1.3]}}, "fermi_level_below_the_valence_band_top_eV": {"300 K": [-0.17, -0.11, -0.05, 0.02], "600 K": [-0.39, -0.27, -0.15, -0.02], "900 K": [-0.62, -0.44, -0.26, -0.07]}, "conductivity_mass_in_electron_masses": {"300 K": [3.3, 3.3, 3.3, 3.5], "600 K": [3.8, 3.8, 3.8, 3.9], "900 K": [4.3, 4.3, 4.3, 4.4]}, "seebeck_mass_in_electron_masses": {"300 K": [7.3, 7.3, 7.2, 6.6], "600 K": [5.9, 5.9, 5.9, 5.6], "900 K": [5.2, 5.2, 5.2, 5.1]}, "highest_power_factor_over_relaxation_time_1e10_W_per_m_K2_s": {"300 K": 20, "600 K": 35, "900 K": 42}, "doping_at_that_power_factor_per_cm3": {"300 K": 8e+20, "600 K": 1e+21, "900 K": 1e+21}, "seebeck_coefficient_at_that_power_factor_microvolt_per_K": {"300 K": 173, "600 K": 218, "900 K": 255}, "gap_of_these_bands_eV": 4.05}, "ground_state": {"method": "r²SCAN", "program": "dft", "energy_above_hull_meV_per_atom": 0, "magnetic_order": "none"}, "notes_on_the_results": {"notes": ["The bands have a gap of 4.05 eV, against a gap of 4.05 eV without spin–orbit coupling.", "Within 0.3 eV of their top, the valence bands have maxima at a point near k = (0.01, 0.53, 0.02) (2 valleys), at the zone-boundary point k = (0.5, 0.5, 0) (one valley, 0.06 eV lower), at a point near k = (1, 0.43, −0.5) (2 valleys, 0.10 eV lower) and at a point near k = (0.85, 0.46, −0.23) (4 valleys, 0.19 eV lower). Here k is in the reciprocal axes of the conventional cell. Valleys with a barrier of under 15 meV between them count as one.", "The highest power factor is sought among the dopings of 10¹⁷ to 10²¹ per cm³ that give the coefficient the carriers' own sign, and leave the Fermi level within 0.5 eV of the gap. At 600 and 900 K it is still rising at one of those limits."]}, "run_times": {"this_property": ["r²SCAN+SOC single point with band energies, 3 runs (12 atoms, 72 k-points): from 40 s (bands at 104 k-points) to 50 s (bands at 300 k-points) on 16 vCPUs (Intel Xeon), summing to 2.3 min.", "BoltzTraP2, band interpolation and Boltzmann transport (12 atoms, 14 bands, 444 irreducible k-points): 12 s on 4 vCPUs (AMD EPYC).", "BoltzTraP2, band interpolation and search for valleys (12 atoms, 14 bands, 444 irreducible k-points): 6 s on 4 vCPUs (AMD EPYC).", "Together these used 39 vCPU-minutes."]}}